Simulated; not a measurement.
{"title": "Cl₂ breaking its Cl–Cl bond, on bare Ta(110)", "sort": "an etchant's dissociation", "process": "chemical etching, by neutral molecules or atoms in a vacuum, with no ions, light or solvent", "equation": "the surface + Cl₂(g) → 2 Cl (each on 3 Ta)", "notation": "A star marks an atom that is bound to the rest of the solid, a dot a dangling bond, and (g) one molecule or atom in the gas.", "surface": "bare Ta(110).", "molecules": ["Cl₂, chlorine"], "series": [{"series": "A molecule breaks one of its bonds on a bare surface (the surface: bare Ta(110))", "what_changes": "the etchant", "here": "Cl₂"}, {"series": "A molecule breaks one of its bonds on a bare surface (the etchant: Cl₂)", "what_changes": "the surface and its site", "here": "bare Ta(110)"}], "method": {"slab": "The slab was cut from the bulk crystal, with 4 atomic layers. The lowest 2 are held at the bulk's places. For this record DFT relaxed all but the 32 held atoms of the slab's 64 (Ta₆₄), in a periodic cell of 11.41 by 11.41 Å at 109° (1.23 nm²) that is 25 Å high.", "dft": "Plane-wave PAW DFT, with a cutoff of 510 eV (around which the plane waves fade out), a 3×3 mesh of k-points shifted from Γ by 0.5 and 0.5 of a step, Gaussian smearing of 0.2 eV and a dipole correction. Each gas is one molecule in a box, at the same cutoff. Structures were converged on r²SCAN+rVV10's own forces, to 0.03 eV/Å unless a doubt says otherwise, by our optimiser, in which a learned potential only chooses the next point. Each energy is then a single point with a search for lower electronic states, magnetic ones included. The values in rev-vdW-DF2 and RPBE are such single points on r²SCAN+rVV10's structures, and not those methods' own minima or saddles. RPBE has no dispersion term, so can put a state that dispersion binds, as it does a large adsorbed molecule, far too high.", "search": "Paths were searched with the potential PET-MAD (PET-MAD-S 1.6, learned from r²SCAN without spin), with D3(BJ) added. From 3 choices of reacting atoms it relaxed 80 poses with the bonds half made, tried to climb from 16 of them to saddles, and drove the bonds from 10 other starts, and found 10 paths, repeats included. The choices were of these sorts: with only Cl drawn to Ta; with Cl drawn to Ta and Cl to Ta. One of the lowest paths was then tried in DFT. A lower path, or another reaction altogether, may exist. Any barrier between the gas and the path's start wasn't searched for in DFT. Beside those counts, a second search from 40 new starts, with another learned potential, offered DFT no further path. The lowest product was sought from poses of the whole gas, and then by 378 relaxations in another learned potential, with the fragments set down at random sites or as in like cases' products. DFT relaxed 4 of the forms that those searches gave. The times that are listed leave out those searches' runs on the potentials.", "zero_point_terms": "They are harmonic, from the vibrations of 4 atoms at and around the reacting bonds, with all the others held."}, "known_errors": ["This sort of step hasn't been checked against measurements. Where 17 saddles from the same search were set against experiments, mostly for small molecules on silicon and metals, r²SCAN+rVV10's energy from the gas was off by 0.38 eV on average (70% of their mean size), and too low in 16. In a related check of 14 measured bonds of H, O, Cl and I atoms to metals, r²SCAN+rVV10 overbound by a mean 12% (28% in the four with a halogen), where RPBE erred by 5%.", "In a random 44 steps with a whole barrier, a harder search from another seed moved that by a mean 0.04 eV (3%), and lowered no highest saddle by over 0.05 eV, but in two it found only a barrier 0.3 or 0.5 eV (5 or 48%) higher. Of eight with a partial or stray path, it lowered one by 1.05 eV (75% of those barriers' mean). Of 11 with no barrier, it gave a saddle in one. ", "Energies are electronic ones, extrapolated to no smearing, with no zero-point, thermal or entropy terms and no spin–orbit coupling. They hold for this slab and coverage, and the slab's size wasn't varied for this case."], "reacting_bonds": {"mechanism_searched": "One Cl–Cl bond parts. The halves were drawn towards open atoms of the surface, but are free to end anywhere, or to part further.", "site_and_mechanism": "with Cl drawn to Ta and Cl to Ta", "bonds_to_break": ["Cl65–Cl66"], "pairs_that_the_search_drew_together": ["Ta49–Cl65", "Ta54–Cl66"]}, "outcome": "No barrier was found along this path. DFT followed it downhill to the reacted state. It starts 0.24 eV below the reactants apart, with the gas's nearest atom 4.0 Å from one of the surface's. The lowest product found is another form of 2 Cl (each on 3 Ta).", "values": [{"quantity": "barrier from the path's start to its end", "definition": "No saddle was found, in r²SCAN+rVV10. The other methods didn't test that.", "eV": {"r²SCAN+rVV10": 0.0}}, {"quantity": "reaction energy", "definition": "The energy of the path's end less that of the reactants apart. It's negative where the step releases energy. The product is the minimum in which this path ends, and may not be the lowest.", "eV": {"r²SCAN+rVV10": -7.37, "rev-vdW-DF2": -6.6, "RPBE": -5.69}, "agreement": "The slab's 2 methods with dispersion agree on the sign, and span 0.77 eV, or 10% of r²SCAN+rVV10's value. RPBE, without dispersion, has the same sign as r²SCAN+rVV10.", "zero_point_term_to_add_eV": {"r²SCAN+rVV10": 0.04}}, {"quantity": "reaction energy to the lowest product found", "definition": "The energy of the same bond's splitting, to the lowest product of a separate search over sites and conformers, which a learned potential proposed and DFT relaxed. No path to that product was calculated. This case's series take this value. In it Cl65 is bonded to Ta54, Ta49 and Ta53; Cl66 is bonded to Ta57, Ta56 and Ta53.", "eV": {"r²SCAN+rVV10": -7.48, "rev-vdW-DF2": -6.66, "RPBE": -5.78}, "agreement": "The slab's 2 methods with dispersion agree on the sign, and span 0.82 eV, or 11% of r²SCAN+rVV10's value. RPBE, without dispersion, has the same sign as r²SCAN+rVV10."}], "states": {"about": "All of these are r²SCAN+rVV10's, unless a key names another method. An atom's number is its place in the cell, and a bonded neighbour is any atom within about 1.3 times the sum of the covalent radii, which at a saddle can be a mere contact. Energies count from the surface before the step, with any arriving gas far away. Where a molecule has no bound empty level, its LUMO is a state of its box. A d band's centre is taken from 10 eV below the Fermi level to 5 eV above. The dipole is the whole cell's, and is positive where its positive end is on top.", "in_order": [{"state": "the surface before the step", "is": "a minimum", "bonded_neighbours_Å": {"Ta49": "10 Ta at 2.78 to 3.29", "Ta54": "10 Ta at 2.78 to 3.29"}, "bader_charges_e": {"Ta49": -0.13, "Ta54": -0.13}, "work_function_eV": 4.98, "d_band_centres_from_the_fermi_level_eV": {"Ta49": 0.65, "Ta54": 0.65}, "dipole_e_Å": 0.04}, {"state": "the arriving gas", "is": "a molecule of Cl₂", "lengths_Å": {"Cl65–Cl66": 1.99}, "bonded_neighbours_Å": {"Cl65": "Cl66 1.99", "Cl66": "Cl65 1.99"}, "bader_charges_e": {"Cl65": 0.0, "Cl66": 0.0}, "homo_lumo_gap_eV": {"r²SCAN+rVV10": 3.47}}, {"state": "the path's start", "is": "no minimum, but the point from which DFT's free relaxation began, as the potential's search placed it", "energy_eV": -0.24, "lengths_Å": {"Cl65–Cl66": 2.01, "Ta49–Cl65": 4.58, "Ta54–Cl66": 4.01}}, {"state": "the path's end", "is": "a minimum", "energy_eV": -7.37, "lengths_Å": {"Cl65–Cl66": 3.44, "Ta49–Cl65": 2.54, "Ta54–Cl66": 2.57}, "bonded_neighbours_Å": {"Ta49": "Cl65 2.54, 10 Ta at 2.77 to 3.37", "Ta54": "Cl66 2.57, Cl65 2.57, 10 Ta at 2.82 to 3.37", "Cl65": "Ta49 2.54, Ta54 2.57, Ta53 2.61", "Cl66": "Ta59 2.54, Ta54 2.57, Ta58 2.61"}, "bader_charges_e": {"Ta49": 0.1, "Ta54": 0.31, "Cl65": -0.72, "Cl66": -0.72, "sum over the atoms from the gas": -1.43}, "work_function_eV": 4.74, "dipole_e_Å": 0.2, "other_bonds_since_the_reactants": "Ta53–Cl65, Ta54–Cl65, Ta58–Cl66 and Ta59–Cl66 formed"}]}, "structures": {"about": "Positions in Å of the reacting groups and the atoms that hold them, with the vacuum along +z. The minima and saddles are r²SCAN+rVV10's. The slab is periodic in its plane, so two bonded atoms may be printed a cell apart.", "the path's start": "Ta49 3.80 5.38 12.89; Ta53 6.66 5.38 12.89; Ta54 5.70 8.07 12.90; Ta58 8.56 8.07 12.89; Ta59 7.61 10.76 12.89; Cl65 4.40 6.04 17.38; Cl66 5.53 7.62 16.89", "the path's end": "Ta49 3.75 5.32 12.94; Ta53 6.73 5.31 12.91; Ta54 5.68 8.09 12.97; Ta58 8.65 8.02 12.91; Ta59 7.64 10.82 12.94; Cl65 5.21 6.31 14.77; Cl66 7.19 9.12 14.77"}, "run_times": ["search for the step's paths with the learned potential PET-MAD and D3(BJ) (66 atoms): 225 s on 16 vCPUs (Intel Xeon).", "starts for a second search with the learned potential PET-MAD and D3(BJ) (66 atoms): 168 s on 8 vCPUs (AMD EPYC).", "searches for saddles and their ends with a learned potential, and not DFT (66 atoms): 16 s on one shared H100.", "r²SCAN+rVV10 relaxation, with the learned potential PET-MAD choosing the steps, 5 runs (64 to 66 atoms): 275 to 526 s each on 16 vCPUs (AMD EPYC, AMD EPYC 9755).", "r²SCAN+rVV10 single point, with a search for lower electronic states, 7 runs (64 to 66 atoms): 1,497 to 3,683 s each on 16 vCPUs (AMD EPYC, AMD EPYC 9755, Intel Xeon, Intel Xeon 6975P-C).", "r²SCAN+rVV10 relaxation of a molecule in the DFT code, with the learned potential PET-MAD choosing the steps (2 atoms): 10 s on 8 vCPUs (AMD EPYC).", "r²SCAN+rVV10 single point of a molecule in the DFT code, with a search for lower electronic states (2 atoms): 13 s on 8 vCPUs (AMD EPYC).", "r²SCAN+rVV10 search for saddles and their ends in the DFT code, with the learned potential PET-MAD choosing the steps (66 atoms): 2,919 s on 16 vCPUs (Intel Xeon).", "rev-vdW-DF2 single point, with a search for lower electronic states, 3 runs (64 to 66 atoms): 623 to 1,118 s each on 16 vCPUs (AMD EPYC, AMD EPYC 9755, Intel Xeon 6975P-C).", "RPBE single point, with a search for lower electronic states, 3 runs (64 to 66 atoms): 914 to 1,341 s each on 16 vCPUs (AMD EPYC, AMD EPYC 9755, Intel Xeon).", "rev-vdW-DF2 single point of a molecule in the DFT code, with a search for lower electronic states (2 atoms): 9 s on 8 vCPUs (AMD EPYC).", "RPBE single point of a molecule in the DFT code, with a search for lower electronic states (2 atoms): 5 s on 8 vCPUs (AMD EPYC).", "r²SCAN+rVV10 force constants by finite differences in the DFT code, 2 runs (64 to 66 atoms): 1,718 to 2,967 s each on 16 vCPUs (AMD EPYC 9755, Intel Xeon Platinum 8488C).", "r²SCAN+rVV10 force constants by finite differences in the DFT code (2 atoms): 23 s on 8 vCPUs (AMD EPYC)."]}